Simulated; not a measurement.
{"formula": "VO(PO4)", "space_group": "C2/c", "property": "infrared spectrum", "method": {"name": "r²SCAN, from the harmonic vibrations at Γ and the Born charges", "program": "dft", "known_error": "In our tests of r²SCAN on 200 measured infrared and Raman lines of 41 crystals, half of the frequencies were within 1.6% and nine in ten within 7%, soft ones worst, but no intensity was compared with a measurement."}, "notes": ["By symmetry, the optical modes are 8Ag + 10Bg, seen in Raman spectra alone; and 10Au + 11Bu, seen in infrared spectra alone.", "Only a few kinds of bond are examined in naming a mode's motion, so it may also stretch others.", "The lines are at their harmonic, transverse frequencies, and a negative one is imaginary. Stability away from Γ wasn't calculated. Intensities are areas, averaged over directions and for a mole of the formula as it's written. A relative one has the largest as 100, and is null where symmetry forbids the line. Brackets give the direction of the field that is absorbed. Only the main shares of the kinetic energy are given.", "The remaining notes are on the crystal's structure and ground state.", "The gap in r²SCAN is typically 20 to 30% too narrow, by our tests."], "caution": "Some of these results are doubtful; see the notes after them.", "structure": {"cell": {"a": 7.15, "b": 7.192, "c": 6.976, "beta": 118.98}, "sites": [["V", "4a", 0, 0, 0], ["P", "4e", 0, 0.376, 0.25], ["O", "4e", 0, 0.9404, 0.25], ["O", "8f", -0.0004, 0.2517, 0.0697], ["O", "8f", 0.1964, 0.5009, 0.3483]], "relaxed_in": "r²SCAN", "starting_structure": "a calculated one from the Materials Project"}, "values": {"infrared_active_lines": 21, "strongest_line_cm-1": null, "as_calculated_for_the_unstable_structure": {"strongest_line_cm-1": null, "its_intensity_km_per_mol": null, "total_intensity_km_per_mol": 25299, "highest_polar_longitudinal_frequency_cm-1": 1205, "lines": [{"frequency_cm-1": -588, "symmetry": "Bu (⊥ b)", "relative_intensity": 100, "raman_active": false, "kinetic_energy": "V 51%, O 48%", "motion": "stretches V–O"}, {"frequency_cm-1": 81, "symmetry": "Bg", "relative_intensity": null, "raman_active": true, "kinetic_energy": "O 88%", "motion": "turns PO₄ groups"}, {"frequency_cm-1": 141, "symmetry": "Bg", "relative_intensity": null, "raman_active": true, "kinetic_energy": "O 88%", "motion": "shifts PO₄ groups"}, {"frequency_cm-1": 160, "symmetry": "Bu (⊥ b)", "relative_intensity": 3, "raman_active": false, "kinetic_energy": "V 68%, O 24%"}, {"frequency_cm-1": 170, "symmetry": "Au (∥ b)", "relative_intensity": 2, "raman_active": false, "kinetic_energy": "O 58%, V 40%"}, {"frequency_cm-1": 180, "symmetry": "Ag", "relative_intensity": null, "raman_active": true, "kinetic_energy": "O 96%", "motion": "turns PO₄ groups"}, {"frequency_cm-1": 242, "symmetry": "Bu (⊥ b)", "relative_intensity": 14, "raman_active": false, "kinetic_energy": "O 69%, V 25%"}, {"frequency_cm-1": 242, "symmetry": "Au (∥ b)", "relative_intensity": 5, "raman_active": false, "kinetic_energy": "O 56%, V 43%"}, {"frequency_cm-1": 249, "symmetry": "Bu (⊥ b)", "relative_intensity": 9, "raman_active": false, "kinetic_energy": "O 58%, V 41%"}, {"frequency_cm-1": 264, "symmetry": "Bg", "relative_intensity": null, "raman_active": true, "kinetic_energy": "O 79%, P 21%"}, {"frequency_cm-1": 272, "symmetry": "Bu (⊥ b)", "relative_intensity": 0, "raman_active": false, "kinetic_energy": "O 95%", "motion": "turns PO₄ groups"}, {"frequency_cm-1": 283, "symmetry": "Au (∥ b)", "relative_intensity": 0, "raman_active": false, "kinetic_energy": "O 78%"}, {"frequency_cm-1": 308, "symmetry": "Ag", "relative_intensity": null, "raman_active": true, "kinetic_energy": "O 74%, P 26%", "motion": "shifts PO₄ groups"}, {"frequency_cm-1": 353, "symmetry": "Ag", "relative_intensity": null, "raman_active": true, "kinetic_energy": "O 100%"}, {"frequency_cm-1": 357, "symmetry": "Bg", "relative_intensity": null, "raman_active": true, "kinetic_energy": "O 91%", "motion": "shifts PO₄ groups"}, {"frequency_cm-1": 372, "symmetry": "Bu (⊥ b)", "relative_intensity": 0, "raman_active": false, "kinetic_energy": "O 95%"}, {"frequency_cm-1": 379, "symmetry": "Au (∥ b)", "relative_intensity": 1, "raman_active": false, "kinetic_energy": "O 86%", "motion": "bends PO₄ groups"}, {"frequency_cm-1": 406, "symmetry": "Ag", "relative_intensity": null, "raman_active": true, "kinetic_energy": "O 94%", "motion": "bends PO₄ groups"}, {"frequency_cm-1": 407, "symmetry": "Bg", "relative_intensity": null, "raman_active": true, "kinetic_energy": "O 97%"}, {"frequency_cm-1": 412, "symmetry": "Bu (⊥ b)", "relative_intensity": 3, "raman_active": false, "kinetic_energy": "O 73%, V 19%"}, {"frequency_cm-1": 440, "symmetry": "Au (∥ b)", "relative_intensity": 3, "raman_active": false, "kinetic_energy": "V 59%, O 40%"}, {"frequency_cm-1": 481, "symmetry": "Au (∥ b)", "relative_intensity": 3, "raman_active": false, "kinetic_energy": "O 94%", "motion": "bends PO₄ groups"}, {"frequency_cm-1": 490, "symmetry": "Ag", "relative_intensity": null, "raman_active": true, "kinetic_energy": "O 99%", "motion": "bends PO₄ groups"}, {"frequency_cm-1": 537, "symmetry": "Bg", "relative_intensity": null, "raman_active": true, "kinetic_energy": "O 58%, P 42%", "motion": "bends PO₄ groups"}, {"frequency_cm-1": 544, "symmetry": "Bu (⊥ b)", "relative_intensity": 0, "raman_active": false, "kinetic_energy": "O 52%, P 35%", "motion": "bends PO₄ groups"}, {"frequency_cm-1": 577, "symmetry": "Au (∥ b)", "relative_intensity": 0, "raman_active": false, "kinetic_energy": "V 76%, O 23%", "motion": "stretches V–O"}, {"frequency_cm-1": 584, "symmetry": "Ag", "relative_intensity": null, "raman_active": true, "kinetic_energy": "O 75%, P 25%", "motion": "bends PO₄ groups"}, {"frequency_cm-1": 603, "symmetry": "Bg", "relative_intensity": null, "raman_active": true, "kinetic_energy": "O 75%, P 25%", "motion": "bends PO₄ groups"}, {"frequency_cm-1": 609, "symmetry": "Au (∥ b)", "relative_intensity": 0, "raman_active": false, "kinetic_energy": "O 61%, P 21%, V 18%", "motion": "bends PO₄ groups"}, {"frequency_cm-1": 610, "symmetry": "Bu (⊥ b)", "relative_intensity": 0, "raman_active": false, "kinetic_energy": "O 67%, P 22%", "motion": "bends PO₄ groups"}, {"frequency_cm-1": 736, "symmetry": "Bg", "relative_intensity": null, "raman_active": true, "kinetic_energy": "O 86%", "motion": "stretches V–O"}, {"frequency_cm-1": 918, "symmetry": "Bu (⊥ b)", "relative_intensity": 9, "raman_active": false, "kinetic_energy": "O 61%, P 37%", "motion": "stretches P–O antisymmetrically"}, {"frequency_cm-1": 952, "symmetry": "Bg", "relative_intensity": null, "raman_active": true, "kinetic_energy": "O 66%, P 34%", "motion": "stretches P–O antisymmetrically"}, {"frequency_cm-1": 952, "symmetry": "Au (∥ b)", "relative_intensity": 19, "raman_active": false, "kinetic_energy": "O 61%, P 37%", "motion": "stretches P–O antisymmetrically"}, {"frequency_cm-1": 967, "symmetry": "Ag", "relative_intensity": null, "raman_active": true, "kinetic_energy": "O 65%, P 35%", "motion": "stretches P–O antisymmetrically"}, {"frequency_cm-1": 1001, "symmetry": "Bu (⊥ b)", "relative_intensity": 24, "raman_active": false, "kinetic_energy": "O 59%, P 39%", "motion": "stretches P–O antisymmetrically"}, {"frequency_cm-1": 1047, "symmetry": "Au (∥ b)", "relative_intensity": 0, "raman_active": false, "kinetic_energy": "O 94%", "motion": "stretches P–O"}, {"frequency_cm-1": 1070, "symmetry": "Ag", "relative_intensity": null, "raman_active": true, "kinetic_energy": "O 97%", "motion": "stretches P–O"}, {"frequency_cm-1": 1110, "symmetry": "Bg", "relative_intensity": null, "raman_active": true, "kinetic_energy": "O 72%, P 28%", "motion": "stretches P–O antisymmetrically"}]}}, "ground_state": {"method": "r²SCAN", "program": "dft", "energy_above_hull_meV_per_atom": 74, "magnetic_order": "none"}, "notes_on_the_results": {"notes": ["The mode at 588i cm⁻¹ would give the strongest line if its frequency were real. No line or strength counts as a value, since the structure is unstable.", "The Born charges, as means over directions and each element's atoms, are 9.55 for V, 5.60 for P and −3.03 for O. A line's dipole needn't follow from the mean Born charges, since their principal values run from 4.95 to 15.95 for V, from 4.09 to 6.70 for P and from −11.48 to −0.59 for O.", "An imaginary frequency means that in r²SCAN the crystal would distort along that vibration. Moving the atoms along the vibration at 588i cm⁻¹ would lower the space group to Cc.", "The remaining notes are on the crystal's structure and ground state.", "The crystal lies 74 meV per atom above another structure of this formula, a measured one (COD 1526138) in space group Pnma."]}, "run_times": {"this_property": ["r²SCAN DFPT Γ-point phonons, permittivity and Born charges with their ground state (14 atoms, 128 k-points, further k-points of its own for the field's response): 55 s on 16 vCPUs (Intel Xeon)."]}}